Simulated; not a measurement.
{"formula": "MgCd3Se4", "space_group": "P-43m", "property": "dielectric response", "method": {"name": "r²SCAN perturbation theory for the field, and r²SCAN+rVV10 finite displacements for the vibrations, at 0 K", "program": "dft", "known_error": "In our tests against measurements, in r²SCAN, electronic permittivities of main-group and closed-shell compounds were typically 4% too high (65 crystals), and static ones under 20 were 4% off (85, mostly measured at room temperature)."}, "notes": ["The indices and the reflectance, at normal incidence, hold well below the gap and above the vibrations, and the polarisability is by Clausius and Mossotti's relation.", "Tensors have x along a and y in the plane of a and b, and a Born tensor is that of the atom at its site's listed position, with a row for each direction of the field.", "The listed frequencies are harmonic, at Γ and transverse, with each degenerate set given once. Stability away from Γ wasn't calculated.", "The static permittivity is for a cell that keeps its shape, so it leaves out any part from a piezoelectric strain.", "The remaining notes are on the crystal's structure and ground state.", "The gap in r²SCAN+rVV10 is typically 20 to 30% too narrow, by our tests."], "values": {"static_permittivity": 8.85, "electronic_permittivity": 5.76, "ionic_permittivity": 3.1, "refractive_index": 2.4, "principal_refractive_indices": [2.399, 2.399, 2.399], "birefringence": 0.0, "reflectance_below_the_gap": 0.169, "electronic_polarisability_Å3_per_formula_unit": 32.5, "static_permittivity_tensor": [[8.85, 0, 0], [0, 8.85, 0], [0, 0, 8.85]], "electronic_permittivity_tensor": [[5.76, 0, 0], [0, 5.76, 0], [0, 0, 5.76]], "born_charges_e": [{"site": "Mg", "mean": 1.89}, {"site": "Cd", "mean": 2.2, "tensor": [[2.29, 0, 0], [0, 2.16, 0], [0, 0, 2.16]]}, {"site": "Se", "mean": -2.13, "tensor": [[-2.13, 0.06, 0.06], [0.06, -2.13, 0.06], [0.06, 0.06, -2.13]]}], "infrared_active_frequencies_cm-1": [55, 157, 173, 282], "permittivity_that_each_adds": [0.18, 0.84, 1.5, 0.58], "other_optical_frequencies_cm-1": [40, 174, 176, 185], "highest_polar_longitudinal_frequency_cm-1": 299}, "structure": {"cell": {"a": 6.057}, "sites": [["Mg", "1a", 0, 0, 0], ["Cd", "3c", 0, 0.5, 0.5], ["Se", "4e", 0.2446, 0.2446, 0.2446]], "relaxed_in": "r²SCAN+rVV10", "starting_structure": "a calculated one from the Open Quantum Materials Database"}, "ground_state": {"method": "r²SCAN+rVV10", "program": "dft", "energy_above_hull_meV_per_atom": 8, "magnetic_order": "none"}, "notes_on_the_results": {"notes": ["Of the 3.10 that the ions add to the mean permittivity, 1.50 comes from the vibration at 173 cm⁻¹ (kinetic energy 66% Se and 33% Cd), 0.84 from that at 157 cm⁻¹ (69% Cd and 28% Se) and 0.58 from that at 282 cm⁻¹ (83% Mg and 17% Se). The lowest vibration that adds 0.1 or more is at 55 cm⁻¹ (47% Cd, 43% Se and 10% Mg), and adds 0.18. The polar vibrations' mean frequency, weighted by what each adds and taken over inverse squares, is 143 cm⁻¹.", "The lowest optical vibration's kinetic energy is 71% Cd and 29% Se, and the highest one's 83% Mg and 17% Se."]}, "run_times": {"this_property": ["r²SCAN+rVV10 finite-difference Γ-point phonons with their ground state (8 atoms, 5×5×5 k-mesh): 58 s on 16 vCPUs (Intel Xeon).", "r²SCAN DFPT permittivity and Born charges with their ground state (8 atoms, 5×5×5 k-mesh, 10×10×10 k-mesh for the field's response in a reduced basis): 85 s on 16 vCPUs (Intel Xeon).", "Together these used 38 vCPU-minutes."]}}